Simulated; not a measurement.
{"formula": "Ra2CrNbO6", "space_group": "Fm-3m", "property": "magnetocrystalline anisotropy and orbital moments", "method": {"name": "r²SCAN with spin–orbit coupling, in the projected form, by second variation", "program": "dft", "known_error": "On insulators with first-row d³ or high-spin d⁵ ions in our tests, it missed the measured anisotropy by up to 0.35 meV per magnetic atom. On eight of those in the DFT code, second variation missed by up to 0.13 meV, which was half of that crystal's measured value, and gave the wrong sign for one with a tiny anisotropy. r²SCAN has no unique form for spins that can tilt. On 60 random magnets with small cells, in the DFT code but with older PAW data and coarser k-meshes, the spin–orbit part in its multicollinear form, which we trust less, differed from the projected form's by a median of 21%, and had the other sign for 6. In the projected form, second variation came within 10% of self-consistent runs for 56 of the 58 of those that had both."}, "notes": ["These values belong to the calculated collinear order, which may well not be the real one, and another order would have others.", "Spin–orbit coupling is added to the collinear state by second variation. In r²SCAN the spin moments within atomic spheres are Cr ±2.44 μB. This calculation leaves out the U, so its moments and gap differ from the ground state's. Without spin–orbit coupling, and on a rough k-mesh, the gap is about 2.1 eV.", "The anisotropy is for 0 K, and includes the dipolar energy. We haven't tested the orbital moments against measurements.", "The remaining notes are on the crystal's structure and ground state.", "Nearly all the compounds of Ra from which the hull is built are copies of like elements' compounds, so a missing competing phase is likelier than usual.", "In our tests on oxides, the gap in r²SCAN with a U missed measured ones by 0.5 eV on average, and was about as often too wide as too narrow.", "r²SCAN+U can choose the wrong magnetic order, or give one to a crystal that really has none."], "caution": "Some of these results are doubtful; see the notes after them.", "values": {"anisotropy_constant_MJ_per_m3": -0.013, "anisotropy_energy_meV_per_magnetic_atom": -0.011, "easy_plane_at_right_angles_to": "c", "direction_is_clear_of_the_known_error": false, "orbital_moments_μB": {"spins along c": {"Cr": -0.027}, "spins along a": {"Cr": -0.027}}}, "structure": {"cell": {"a": 8.171}, "sites": [["Ra", "8c", 0.25, 0.25, 0.25], ["Cr", "4a", 0, 0, 0], ["Nb", "4b", 0.5, 0.5, 0.5], ["O", "24e", 0.2528, 0, 0]], "relaxed_in": "r²SCAN+U (U = 1 eV on Cr)", "starting_structure": "a guess, made by putting other elements into a known structure and scaling its cell"}, "ground_state": {"method": "r²SCAN+U", "program": "dft", "energy_above_hull_meV_per_atom": 26, "magnetic_order": "antiferromagnetic"}, "notes_on_the_results": {"notes": ["In the calculated order, spins are opposed in 2/3 of the Cr–Cr pairs at 5.78 Å and in none at 8.17 Å. The real crystal's pattern can be another.", "The spins come out lying in the plane at right angles to c. Along c they cost 0.0110 meV per magnetic atom more, so K = −0.0129 MJ/m³, to within about 0.0001 from the k-points and their smearing. K is less than semilocal functionals usually miss by in an insulator, so which direction is easier isn't settled. The order has less symmetry than the crystal, and this is for the domain whose spins are reversed by the shortest step along [011] and kept by that along [110].", "In meV per magnetic atom, the energy along a less that along c is made of +0.0011 from spin–orbit coupling in second variation and −0.0121 from the dipolar fields between the atoms (without a sample's shape). Half the change in each element's spin–orbit energy is Ra +0.0013, Cr +0.0017, Nb −0.0013, O −0.0004. That splits what two elements cause together equally between them, and would add up to the first part if second order were exact.", "Orbital moments are means over a site's atoms, projected on orthogonalised (Löwdin) atomic orbitals, in second variation, and positive where parallel to the atom's spin.", "The dipolar part is summed over the spin density of the run without spin–orbit coupling. It leaves out each atom's field on itself, taking an atom to be all the points that lie nearest to it.", "In its projected form, r²SCAN sees the spin density only along the direction that is being tested, so a tilt of the spins away from that direction has no exchange field.", "The finest k-mesh has 256 points, with a smearing of 0.05 eV. The directions are compared by their free energies at that smearing. The PAW data and the cutoff, of 594 eV, are the defaults of the DFT code.", "The remaining notes are on the crystal's structure and ground state.", "The crystal lies 26 meV per atom above another structure of this formula, one built by analogy with a form of Ba₂CrNbO₆, in space group P6_3/mmc.", "In rougher runs, whose k-points may differ, another magnetic order lies only 1.4 meV per Cr above the one that is given, and has a gap in r²SCAN+U that is about 0.5 eV wider."]}, "run_times": {"this_property": ["r²SCAN single point (20 atoms, 32 k-points, spin-polarised): 14 s on 4 vCPUs (Intel Xeon).", "NumPy and SciPy, dipolar sum over the spin density: 12 s on 4 vCPUs (Intel Xeon).", "r²SCAN single point with force-theorem magnetic anisotropy, continued from the converged state, 2 runs (20 atoms, 32 k-points, spin-polarised): 44 s and 1.7 min (256-point k-mesh for the non-self-consistent bands) on 4 vCPUs (Intel Xeon).", "Together these used 12 vCPU-minutes."]}}